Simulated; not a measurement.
{"formula": "ZrCu", "space_group": "Pm-3m", "property": "phonon-limited electrical resistivity", "method": {"name": "An attempt at harmonic phonons and their coupling to the electrons by linear response in r²SCAN, without spin–orbit coupling", "program": "dft", "known_error": "In our tests, several metals that have been made had an imaginary phonon in PBEsol, and of the 48 that didn't, three had one in r²SCAN."}, "notes": ["The run wasn't on the structure given, but on the one to which it relaxes again in r²SCAN without moments.", "The remaining notes are on the crystal's structure and ground state.", "A real form can lie above another if it is made at high pressure or temperature. DFT can also misrank two forms, as r²SCAN puts rutile above anatase, and hcp Co above bcc.", "r²SCAN can give a metal moments that are too large, or that the real one lacks, and can choose the wrong order."], "values": {"resistivity_300K_microohm_cm": null}, "structure": {"cell": {"a": 3.262}, "sites": [["Zr", "1a", 0, 0, 0], ["Cu", "1b", 0.5, 0.5, 0.5]], "relaxed_in": "r²SCAN", "starting_structure": "a calculated one from the Materials Project"}, "ground_state": {"method": "r²SCAN", "program": "dft", "energy_above_hull_meV_per_atom": 46, "magnetic_order": "ferromagnetic"}, "notes_on_the_results": {"notes": ["No value is given. The ground state has moments, which a run in PBEsol didn't keep, and this calculation is of the crystal without them.", "In r²SCAN it has an imaginary harmonic phonon, of 6.2i meV at q = (0.5, 0.17, 0.17) in the reciprocal axes of the cell that is given. The crystal may distort, or be held by its atoms' own motion, or the functional may be wrong. In that phonon, Cu has 76% of the atoms' mean square displacement and Zr 24%. Of the mean square motion between Cu and its nearest neighbours (Zr), 16% is along the bonds and the rest across them.", "The remaining notes are on the crystal's structure and ground state.", "Another structure of this formula, one from the Materials Project in space group Cm, lies 25 meV per atom below the crystal."]}, "run_times": {"this_property": ["r²SCAN single point (2 atoms, 256 k-points): 4 s on 4 vCPUs (AMD EPYC).", "r²SCAN relaxation, 2 runs (2 atoms): 7 s (6,912 k-points, 2 steps) and 9 s (2,916 k-points, 5 steps) on 4 vCPUs (AMD EPYC).", "r²SCAN DFPT electron–phonon coupling with its ground state, Boltzmann resistivity and Eliashberg equations, stopped early after an imaginary phonon (2 atoms, 1,458 k-points, 54-point q-mesh): 44 s on 16 vCPUs (AMD EPYC).", "Together these used 13 vCPU-minutes."]}}